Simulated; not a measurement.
{"material": "amorphous SiO₂/largely crystalline HfO₂ with an oxide layer of 50% Ba and 50% Y, at 3.6×10¹⁴ cations/cm²", "family": "thinner and thicker dipole layers between amorphous silica and largely crystalline hafnia", "design": {"dopant": "Y", "codopant": "Ba", "share": 50, "cations": 4}, "added_cations_1e14_per_cm2": {"Ba": 1.81, "Y": 1.81}, "method": "Learned potentials made this structure. NEP89 quenched the two films, and PET-MAD relaxed them, and then, with every mass set to 25 u, melted the middle of the stack at 5000 K, held it at 3200 K for 4.5 ps, cooled it to 1400 K in 9 ps and then to 100 K, and relaxed it. r²SCAN at 500 eV (PAW, Γ point, dipole correction) then relaxed it for up to 12 steps, towards 0.12 eV/Å. Atoms tagged 0 stayed where the potentials put them, and those tagged 2 moved as one body. The undoped stacks' and crystalline oxides' values were calculated beforehand in the DFT code, with the same PAW files. A threshold shift is the vacuum step of a blank, which is the same stack with a layer of HfO₂, less this stack's. The blank's layer has as many cations as this one. What HSE06 adds to the blank is taken from a blank with eight. No cell was tested for whether bonds still join the silica to the hafnia.", "check_against_measurements": "At this dose the method failed its check. With La, Al and Y, mean shifts from the blank were 0.165 V off, where predicting no shift gives 0.166, though the three came out in the measured order. From the stack with no layer, which wasn't the check's zero, they were 0.05 V off. The measured values were interpolated or scaled from other doses, and the other elements and quantities are unchecked at this one. No measured shift was compared for Ba. Measured with Y alone, in other stacks: −0.14 V for 0.1 nm of its oxide, and −0.22 V for 0.7 nm (Zheng et al., IEEE Transactions on Electron Devices, 2022).", "limits": "There is no silicon channel, gate metal or fixed charge, and the layer was put at the interface by hand. The potentials have no explicit long-range electrostatics. PET-MAD's energies favour large dipoles more than r²SCAN's do, so it probably exaggerates differences between layers. The slab's free faces can set its gap. The melt's height is fixed by an assumed volume for each oxide, which the added thickness mostly repeats.", "note": "This is one small glass. Its step scatters from glass to glass by 0.6 to 1.2 V, depending on the layer, so only the mean of many is a prediction. A state's shares are as the DFT code divides it among the atoms, and another division would give other shares.", "zero_of_the_shifts": "The blank only adds HfO₂ to HfO₂, which should shift nothing, yet its vacuum step lies 0.21 ± 0.05 V from that of the stack with no layer, for an unknown cause. So the zero of these shifts is unsure by about that much, and those from the blank were mostly more negative than the measured ones.", "threshold_shift_of_all_cells_V": {"mean": -0.535, "standard_error": 0.074, "cells": 128, "mean_from_the_stack_with_no_layer": -0.322}, "r2SCAN": {"vacuum_step_hafnia_less_silica_eV": -0.434, "slab_gap_eV": 4.369, "highest_filled_state_shares": {"O": 0.96, "Si": 0.0, "Hf": 0.04, "Ba": 0.0, "Y": 0.0}, "lowest_empty_state_shares": {"O": 0.48, "Si": 0.04, "Hf": 0.46, "Ba": 0.01, "Y": 0.01}, "threshold_shift_V": -1.418, "largest_force_left_eV_per_angstrom": 0.062, "dopants": {"Ba": {"effective_coordination_number": 4.75, "oxygen_bond_angstrom": 2.675, "share_of_its_oxygens_on_Si": 0.73, "share_of_its_oxygens_on_Hf": 0.36}, "Y": {"effective_coordination_number": 5.15, "oxygen_bond_angstrom": 2.268, "share_of_its_oxygens_on_Si": 0.11, "share_of_its_oxygens_on_Hf": 0.89}}, "Si_O_Si_bridges": 45, "oxygens_on_one_Si": 6, "O_O_bonds": 0}, "structure_from_the_learned_potentials": {"cell_angstrom": [10.5, 10.5, 28.0], "elements": "O O O O Si O Si O O O O O Si O O Si Si Si O Si Si O O O Si O Si O O Si O O O Si O O O O O Si Si O O Si O O O O O Si Si O O O O O O Si Si O Si O O O Si Si O O Si O O Si O O Hf Hf O O O O O O O O O Hf Hf O Hf O Hf Hf Hf Hf O O Hf O Hf O O O O O O O O Hf Hf O Hf Hf Hf O O O Hf O O O O O O Hf O Hf O O O O O O Hf Hf O O O Hf O O O O Hf Hf O O O O O Ba Y Y Ba", "tags": "101100001101111010111001000011101101111100010001011101000000111001010010112112121122211212111222212212111212222211222221211211111212212111122212111111111", "positions_angstrom": [[4.091, 7.78, 10.58], [8.443, 6.073, 7.913], [2.958, 5.475, 13.584], [5.025, 9.972, 11.83], [9.724, 2.888, 8.394], [2.887, 0.908, 8.099], [4.263, 3.494, 7.066], [10.034, 6.24, 5.903], [0.922, 9.391, 10.072], [3.244, 1.463, 13.276], [4.219, 4.968, 6.4], [10.037, 6.74, 10.286], [3.626, 1.757, 9.289], [5.284, 5.498, 9.967], [1.699, 3.453, 12.352], [7.697, 0.242, 5.924], [2.17, 1.864, 12.151], [8.454, 5.959, 6.28], [7.101, 1.048, 11.336], [2.139, 5.065, 12.264], [7.327, 6.469, 13.495], [3.634, 6.554, 8.261], [2.22, 6.694, 6.097], [0.919, 0.736, 12.09], [1.938, 1.7, 7.012], [7.77, 4.581, 5.69], [6.352, 8.117, 6.184], [4.83, 7.526, 6.039], [6.367, 5.711, 12.363], [5.91, 0.17, 10.675], [6.654, 3.43, 10.843], [3.028, 2.708, 6.31], [8.922, 8.857, 9.108], [9.164, 5.71, 9.322], [8.655, 2.882, 7.207], [8.944, 2.166, 9.687], [4.271, 7.931, 13.312], [7.42, 5.362, 14.687], [2.77, 1.862, 10.636], [7.995, 2.417, 11.011], [7.491, 9.409, 8.567], [9.236, 10.458, 5.48], [0.541, 7.594, 7.998], [1.049, 9.654, 11.659], [6.641, 9.567, 5.452], [3.904, 3.24, 8.659], [10.012, 4.357, 9.029], [6.626, 9.51, 9.888], [6.643, 8.289, 7.766], [3.897, 6.322, 9.871], [6.522, 5.058, 10.88], [2.55, 9.308, 12.099], [7.672, 0.173, 7.558], [0.024, 8.519, 12.276], [0.144, 10.117, 7.765], [0.609, 8.67, 5.597], [5.844, 3.1, 6.896], [0.024, 8.908, 8.846], [0.727, 7.261, 6.397], [7.322, 1.73, 5.372], [10.122, 6.961, 11.919], [8.673, 2.83, 12.372], [2.801, 5.499, 10.809], [1.306, 0.767, 5.84], [0.179, 10.134, 6.135], [4.026, 8.668, 11.93], [0.671, 2.4, 7.813], [8.818, 6.576, 12.792], [3.73, 6.478, 6.664], [7.495, 7.1, 5.638], [5.029, 1.059, 9.67], [7.357, 3.101, 6.278], [10.489, 6.94, 17.097], [4.667, 1.712, 19.007], [7.445, 7.051, 22.2], [3.578, 3.517, 18.532], [4.696, 5.87, 16.024], [8.593, 1.802, 22.628], [10.051, 3.169, 16.819], [8.919, 3.553, 20.815], [9.855, 1.734, 19.034], [4.541, 5.377, 18.928], [3.343, 5.298, 22.626], [0.945, 3.549, 20.622], [0.906, 8.801, 22.581], [3.21, 0.11, 18.592], [0.641, 1.455, 17.215], [8.594, 8.8, 22.628], [8.932, 3.538, 18.402], [6.194, 3.554, 20.615], [6.581, 8.932, 15.783], [5.876, 1.488, 16.932], [4.605, 7.179, 17.901], [7.445, 3.551, 22.202], [3.349, 8.805, 22.624], [6.153, 8.803, 22.569], [4.785, 8.804, 21.095], [9.521, 0.231, 16.97], [10.037, 8.802, 21.106], [3.348, 1.802, 22.624], [8.57, 8.299, 16.199], [3.664, 3.551, 20.807], [1.506, 9.951, 17.818], [1.282, 0.737, 15.483], [6.56, 7.376, 17.372], [3.669, 7.052, 20.815], [7.455, 2.112, 18.203], [4.784, 1.803, 21.094], [7.448, 0.05, 22.201], [0.904, 1.803, 22.583], [10.036, 1.802, 21.107], [2.198, 3.55, 22.205], [8.392, 0.182, 18.581], [1.979, 4.574, 18.02], [8.917, 7.055, 20.81], [6.148, 5.302, 22.572], [2.198, 7.051, 22.206], [6.195, 7.05, 20.613], [0.947, 7.054, 20.621], [7.75, 5.037, 17.604], [3.668, 0.054, 20.808], [4.807, 3.35, 16.985], [6.776, 10.187, 17.51], [2.203, 0.051, 22.206], [4.341, 8.877, 18.964], [8.554, 7.125, 17.843], [2.676, 7.151, 17.338], [2.192, 1.956, 18.414], [6.798, 2.861, 15.609], [0.9, 5.306, 22.573], [6.865, 7.885, 14.048], [8.591, 5.304, 22.624], [4.782, 5.301, 21.097], [6.291, 4.684, 16.285], [6.152, 1.804, 22.568], [9.112, 8.749, 18.949], [9.876, 5.369, 19.008], [1.272, 6.285, 18.448], [1.991, 8.427, 14.923], [8.921, 0.051, 20.815], [0.947, 0.05, 20.626], [6.196, 0.051, 20.615], [3.433, 7.036, 14.894], [10.032, 5.305, 21.1], [4.598, 8.447, 15.967], [0.702, 5.854, 12.426], [7.918, 5.529, 10.297], [5.91, 0.286, 15.113], [3.992, 0.569, 16.827], [5.796, 2.278, 13.391], [0.277, 8.994, 16.206], [3.231, 10.345, 14.93], [9.734, 3.886, 14.286]]}, "structure_after_r2SCAN": {"cell_angstrom": [10.5, 10.5, 28.0], "elements": "O O O O Si O Si O O O O O Si O O Si Si Si O Si Si O O O Si O Si O O Si O O O Si O O O O O Si Si O O Si O O O O O Si Si O O O O O O Si Si O Si O O O Si Si O O Si O O Si O O Hf Hf O O O O O O O O O Hf Hf O Hf O Hf Hf Hf Hf O O Hf O Hf O O O O O O O O Hf Hf O Hf Hf Hf O O O Hf O O O O O O Hf O Hf O O O O O O Hf Hf O O O Hf O O O O Hf Hf O O O O O Ba Y Y Ba", "tags": "101100001101111010111001000011101101111100010001011101000000111001010010112112121122211212111222212212111212222211222221211211111212212111122212111111111", "positions_angstrom": [[4.066, 7.782, 10.518], [8.443, 6.073, 7.913], [3.008, 5.363, 13.504], [5.017, 9.954, 11.808], [9.724, 2.888, 8.394], [2.887, 0.908, 8.099], [4.263, 3.494, 7.066], [10.034, 6.24, 5.903], [0.929, 9.374, 10.066], [3.265, 1.467, 13.198], [4.219, 4.968, 6.4], [10.058, 6.746, 10.255], [3.631, 1.752, 9.281], [5.298, 5.5, 9.926], [1.654, 3.429, 12.28], [7.697, 0.242, 5.924], [2.155, 1.847, 12.112], [8.454, 5.959, 6.28], [7.1, 1.04, 11.32], [2.15, 5.021, 12.2], [7.358, 6.376, 13.403], [3.634, 6.554, 8.261], [2.22, 6.694, 6.097], [0.905, 0.723, 12.06], [1.938, 1.7, 7.012], [7.77, 4.581, 5.69], [6.352, 8.117, 6.184], [4.83, 7.526, 6.039], [6.382, 5.567, 12.327], [5.908, 0.16, 10.672], [6.661, 3.39, 10.686], [3.028, 2.708, 6.31], [8.922, 8.857, 9.099], [9.173, 5.712, 9.316], [8.655, 2.882, 7.207], [8.962, 2.124, 9.655], [4.279, 7.854, 13.218], [7.487, 5.316, 14.624], [2.743, 1.85, 10.596], [7.991, 2.398, 10.956], [7.491, 9.409, 8.567], [9.236, 10.458, 5.48], [0.541, 7.594, 7.998], [1.052, 9.64, 11.654], [6.641, 9.567, 5.452], [3.904, 3.24, 8.659], [10.012, 4.357, 9.029], [6.629, 9.505, 9.885], [6.643, 8.289, 7.766], [3.904, 6.308, 9.853], [6.534, 5.008, 10.813], [2.563, 9.315, 12.073], [7.672, 0.173, 7.558], [0.029, 8.501, 12.264], [0.144, 10.117, 7.765], [0.609, 8.67, 5.597], [5.844, 3.1, 6.896], [0.024, 8.908, 8.846], [0.727, 7.261, 6.397], [7.322, 1.73, 5.372], [10.15, 6.943, 11.888], [8.651, 2.877, 12.295], [2.814, 5.456, 10.752], [1.306, 0.767, 5.84], [0.179, 10.134, 6.135], [4.025, 8.643, 11.881], [0.671, 2.4, 7.813], [8.855, 6.485, 12.721], [3.73, 6.478, 6.664], [7.495, 7.1, 5.638], [5.029, 1.047, 9.658], [7.357, 3.101, 6.278], [10.596, 6.757, 16.798], [4.813, 1.562, 18.75], [7.643, 6.889, 21.938], [3.684, 3.356, 18.294], [4.807, 5.735, 15.831], [8.79, 1.639, 22.366], [10.167, 3.037, 16.63], [9.117, 3.39, 20.553], [10.009, 1.568, 18.792], [4.721, 5.196, 18.657], [3.54, 5.135, 22.363], [1.143, 3.386, 20.36], [1.104, 8.638, 22.318], [3.314, -0.043, 18.365], [0.751, 1.321, 16.98], [8.792, 8.637, 22.366], [9.049, 3.377, 18.22], [6.391, 3.391, 20.353], [6.665, 8.829, 15.595], [5.997, 1.344, 16.75], [4.733, 7.042, 17.691], [7.643, 3.389, 21.939], [3.546, 8.642, 22.362], [6.35, 8.64, 22.307], [4.982, 8.641, 20.833], [9.607, 0.116, 16.725], [10.234, 8.639, 20.844], [3.545, 1.639, 22.362], [8.651, 8.148, 15.967], [3.862, 3.389, 20.545], [1.616, 9.804, 17.576], [1.361, 0.613, 15.251], [6.673, 7.205, 17.158], [3.866, 6.89, 20.553], [7.591, 1.944, 18.02], [4.982, 1.641, 20.832], [7.646, -0.112, 21.939], [1.101, 1.64, 22.321], [10.234, 1.64, 20.845], [2.396, 3.388, 21.943], [8.523, 0.029, 18.36], [2.125, 4.435, 17.719], [9.115, 6.892, 20.548], [6.346, 5.14, 22.31], [2.396, 6.889, 21.943], [6.392, 6.888, 20.351], [1.145, 6.892, 20.359], [7.877, 4.893, 17.479], [3.866, -0.108, 20.546], [4.874, 3.178, 16.72], [6.889, 10.034, 17.323], [2.4, -0.111, 21.944], [4.465, 8.732, 18.721], [8.67, 6.971, 17.595], [2.804, 6.974, 17.043], [2.32, 1.804, 18.172], [6.961, 2.781, 15.48], [1.098, 5.143, 22.311], [6.884, 7.822, 13.837], [8.788, 5.142, 22.362], [4.979, 5.139, 20.835], [6.379, 4.568, 16.195], [6.35, 1.642, 22.306], [9.3, 8.59, 18.67], [10.061, 5.198, 18.759], [1.378, 6.119, 18.158], [2.051, 8.328, 14.76], [9.118, -0.111, 20.553], [1.144, -0.112, 20.363], [6.393, -0.112, 20.353], [3.471, 6.917, 14.819], [10.23, 5.142, 20.838], [4.702, 8.322, 15.807], [0.755, 5.865, 12.38], [7.922, 5.54, 10.276], [6.041, 0.196, 14.93], [4.106, 0.409, 16.614], [5.793, 2.321, 13.34], [0.33, 8.879, 15.987], [3.302, 10.213, 14.736], [9.776, 3.894, 14.222]]}, "run_times": ["melt and quench of 2 cells with the learned potential PET-MAD, 64 runs (153 atoms): 1,870 to 5,090 s each on 4 vCPUs (AMD EPYC, Intel Xeon).", "r²SCAN relaxation, 128 runs (153 atoms): 103 to 1,250 s each on 16 vCPUs (AMD EPYC, Intel Xeon).", "HSE06 single point, 4 runs (153 atoms): 381 to 768 s each on 16 vCPUs (AMD EPYC, Intel Xeon)."]}